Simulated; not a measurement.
{"formula": "Zn4Ta2O9", "space_group": "P-3c1", "property": "lattice thermal conductivity", "of": {"temperature_K": 300}, "method": {"name": "the phonons' Boltzmann equation with three-phonon, four-phonon and isotope scattering, and wave-like tunnelling between branches, on forces from r²SCAN", "program": "The DFT code, phono3py 4.13 and FourPhonon 1.3, with our own scripts for the force constants", "known_error": "In our test of r²SCAN near 300 K on 7 crystals with such strongly damped phonons, it was typically a factor of 1.4 from the measured value, and mostly too low."}, "notes": ["The crystal is taken as perfectly ordered, and any mixing of its elements on one kind of site, as in a solid solution, would usually lower the conductivity, and greatly if their masses differ widely.", "The conductivity is a mean over directions, for the perfect lattice as it is at 0 K, whether or not that survives to this temperature.", "The force constants were fitted to the forces in 48 randomly displaced supercells, with Born charges found by perturbation theory with r²SCAN.", "The strongest bonds set the cubic forces' share, which says little of a loosely held atom.", "The carriers' medians are weighted by the heat that each mode carries, and that of the free path needn't be the product of the other two. These medians follow whichever modes still carry the heat, so more scattering can raise them.", "Branches are counted from the lowest at each wavevector.", "The phonons' mesh has 147 wavevectors, and a listed mode's share of the heat is that of all its equivalent wavevectors together. The modes nearest Γ also stand for the longer waves that the mesh misses, so their shares, and those of the lowest frequencies, depend on the mesh. The four-phonon rates are sampled at random, so the lifetime and share of a mode that is scattered mostly that way can be far off.", "Tunnelling between branches is in the conductivity, and is left out of the shares of the heat and of the medians.", "An element's sites are numbered in the order in which the structure lists them.", "Wavevectors q are in the reciprocal axes of the conventional cell.", "The values leave out spin–orbit coupling.", "The remaining notes are on the crystal's structure and ground state.", "In a wide-gap oxide of Ti, V, Nb, Ta, Mo or W, the gap in r²SCAN is typically 0 to 15% below the measured edge of absorption, by our tests."], "caution": "Some of these results are doubtful; see the notes after them.", "values": {"conductivity_W_per_m_K": 2.9, "conductivity_by_axis_W_per_m_K": {"a": 2.8, "b": 2.8, "c": 3.1}, "isotopically_pure_conductivity_W_per_m_K": 2.9, "conductivity_in_100_nm_grains_W_per_m_K": 2.3, "conductivity_by_axis_within_one_100_nm_grain_W_per_m_K": {"a": 2.3, "b": 2.3, "c": 2.4}, "frequency_below_which_heat_is_carried_in_100_nm_grains_cm-1": {"50%": 63, "90%": 270}, "percent_of_heat_by_the_lowest_three_branches_in_100_nm_grains": 40, "lattice_thermal_diffusivity_mm2_per_s": 0.97, "isochoric_heat_capacity_MJ_per_m3_K": 2.98, "heat_carriers": {"median_free_path_nm": 20, "median_speed_km_per_s": 2.7, "median_lifetime_ps": 6.9, "percent_of_heat_capacity_that_carries_half_the_heat": 0.52}, "frequency_below_which_heat_is_carried_cm-1": {"50%": 57, "90%": 208}, "percent_of_heat_by_frequency_cm-1": {"0 to 50": 43, "50 to 100": 37, "100 to 150": 7, "150 to 200": 3, "200 to 250": 2, "250 to 300": 3, "300 to 350": 1, "over 350": 5}, "percent_of_heat_by_branch": {"1": 16, "2": 22, "3": 6, "4": 4, "5": 23, "6": 5, "7 to 90": 25}, "modes_that_carry_the_most_heat": [{"branch": 5, "at": "q = (1/7, 0, 0)", "equivalent_wavevectors": 6, "frequency_cm-1": 63, "speed_km_per_s": 5.5, "lifetime_ps": 7.2, "percent_of_heat": 9.8}, {"branch": 2, "at": "q = (1/7, 0, 0)", "equivalent_wavevectors": 6, "frequency_cm-1": 31, "speed_km_per_s": 2.8, "lifetime_ps": 24, "percent_of_heat": 9.1}, {"branch": 5, "at": "q = (0, 0, 1/3)", "equivalent_wavevectors": 2, "frequency_cm-1": 46, "speed_km_per_s": 5.7, "lifetime_ps": 22, "percent_of_heat": 8.9}, {"branch": 2, "at": "q = (1/7, 0, 1/3)", "equivalent_wavevectors": 6, "frequency_cm-1": 39, "speed_km_per_s": 3.1, "lifetime_ps": 17, "percent_of_heat": 6.1}, {"branch": 1, "at": "q = (0, 1/7, 1/3)", "equivalent_wavevectors": 6, "frequency_cm-1": 39, "speed_km_per_s": 2.9, "lifetime_ps": 12, "percent_of_heat": 3.5}, {"branch": 1, "at": "q = (1/7, 0, 0)", "equivalent_wavevectors": 6, "frequency_cm-1": 24, "speed_km_per_s": 2.3, "lifetime_ps": 14, "percent_of_heat": 3.5}, {"branch": 6, "at": "q = (1/7, 0, 1/3)", "equivalent_wavevectors": 6, "frequency_cm-1": 74, "speed_km_per_s": 5.0, "lifetime_ps": 3.7, "percent_of_heat": 3.5}, {"branch": 5, "at": "q = (0, 1/7, 1/3)", "equivalent_wavevectors": 6, "frequency_cm-1": 69, "speed_km_per_s": 4.8, "lifetime_ps": 4.1, "percent_of_heat": 3.5}], "heat_capacity_weighted_anharmonic_linewidth_percent_of_frequency": 4.4, "cubic_forces_at_classical_thermal_displacements_percent_of_harmonic": 16, "four_phonon_percent_of_heat_carrying_phonons_scattering": 17, "tunnelling_percent_of_conductivity": 23}, "structure": {"cell": {"a": 5.172, "c": 14.151}, "sites": [["Zn", "4d", "1/3", "2/3", 0.0159], ["Zn", "4d", "1/3", "2/3", 0.3011], ["Ta", "4c", 0, 0, 0.1408], ["O", "6f", 0.2859, 0, 0.25], ["O", "12g", 0.022, 0.3415, 0.9158]], "relaxed_in": "r²SCAN", "starting_structure": "a calculated one from the Materials Project"}, "ground_state": {"method": "r²SCAN", "program": "dft", "energy_above_hull_meV_per_atom": 31, "magnetic_order": "none"}, "notes_on_the_results": {"notes": ["The conductivity would be 17% higher without four-phonon scattering, and unchanged in the relaxation-time approximation.", "Our own correction for the longest sound waves, which phono3py's mesh samples poorly, gives 16% of the conductivity.", "The grains' walls are taken to scatter every phonon. The conductivity in grains includes 0.66 W/(m K) of tunnelling, which was calculated again with the walls' scattering added to the modes' widths. The values by axis within one grain include tunnelling.", "Tunnelling isn't calculated again for the mean values without four-phonon scattering and with one isotope of each element, but is held at 0.67 W/(m K).", "By the fitted force constants, the lowest optical mode at Γ is 56 cm⁻¹, moving the atoms mostly perpendicular to c, with 48% of its kinetic energy on Ta, 35% on Zn (35% on Zn1) and 17% on O (17% on O2); and the lowest mode of the waves that double the cell, at A, is 27 cm⁻¹, moving the atoms mostly perpendicular to c, with 47% of its kinetic energy on Ta, 34% on Zn (18% on Zn1 and 16% on Zn2) and 19% on O (13% on O2). Under 40 cm⁻¹ the fit can be off by tens of cm⁻¹, and can hide a weak instability. A mode can be low because its atoms are heavy, so these shares needn't show which atom is held most loosely.", "At 300 K its phonons are strongly damped. Heat then also shifts their frequencies, which is left out, and can change the value by a third or more.", "A separate calculation of its harmonic spectrum, by frozen waves, found no imaginary mode at its own wavevectors."]}, "run_times": {"this_property": ["Drawing of randomly displaced supercells: 3 s on 4 vCPUs (AMD EPYC).", "r²SCAN single point, 52 runs: from 8 s (90 atoms, 3 k-points) to 42 s (150 atoms, 2×2×2 k-mesh) on 16 vCPUs, summing to 14 min.", "r²SCAN DFPT permittivity and Born charges with their ground state (30 atoms, 36 k-points, further k-points of its own for the field's response): 35 s on 4 vCPUs (AMD EPYC 9R45).", "phono3py and FourPhonon, phonon Boltzmann transport with three-phonon scattering and randomly sampled four-phonon processes, after a fit of force constants to given forces (30 atoms, 147 three-phonon q-points): 4.0 min on 16 vCPUs (Intel Xeon).", "Together these used 4.8 vCPU-hours."]}}